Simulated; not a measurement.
{"title": "The residual resistivity of Cu (fcc) with Mg on sites of Cu, 12.0 for each 100 of all its sites", "composition, at.%": {"Cu": 88.0, "Mg": 12.0}, "the perfect crystal": "Cu (fcc), Fm-3m (225)", "series": ["The residual resistivity of Cu (fcc) with Mg on sites of Cu", "The residual resistivity of Cu (fcc) with defects, about 12 for each 100 of all the crystal's sites", "The residual resistivity of metals with Mg on sites of the host, about 12 for each 100 of all the crystal's sites"], "method": "The Kubo–Greenwood formula, summed by our own script on the levels and velocities of plane-wave PAW DFT in VASP 6.6.1, in r²SCAN, PBEsol and LDA, all on structures that PBEsol relaxed at 400 eV on 2×2×2 k-points. Each method has one self-consistent run on each cell, on 8 other inequivalent k-points, at 400 eV, with a Gaussian smearing of 0.1 eV and the PBE PAW datasets Mg and Cu. The runs have no spin, and no moments were tried. A periodic cell conducts perfectly by itself, so each one's conductivity, as a mean over directions, was summed with an added scattering rate η of 0.1 to 0.5 eV (a Lorentzian's half width), and fitted to 1/(ρ + aη) + cη. The result is the cells' mean ρ, and the extrapolation is our own. The atoms are at rest, so it leaves out phonons, as well as grain boundaries, surfaces, spin–orbit coupling and localisation beyond the cell.", "structures found by": "Three supercells of different shapes each had 208 Cu sites. In each, 25 random Cu atoms were replaced by Mg. Each cell was shaken and relaxed on the learned potential PET-MAD, and PBEsol then relaxed its atoms and its cell. The disorder is frozen in, and wasn't annealed. We didn't calculate whether the crystal would hold so much, or would hold it in this form, so a real film may instead have other defects, clusters or a second phase.", "our tests": "We compared about 680 of our results with about 3 defects for each 100 sites, in PBEsol, with the dilute limit by another method and program, which they needn't match exactly. In hosts with ample carriers, about 530 defects with no spin gave a median of 0.99 times that limit, with four fifths between 0.78 and 1.22 times, and all between 0.3 and 2.5. Another 70 weak scatterers, whose limit is under 5 µΩ·cm, gave 0.8 to 2.3 times, and 34 that were run with spin 0.2 to 1.9. In semimetals and other hosts with few carriers, 46 gave 0.1 to 3.3 times. That leaves out the cases that we call unresolved and ten whose guests lay in another place, and no larger amount was compared. The functionals share these errors, so their spread is no bound on them.", "lab check": "This method narrowly passed its lab check on crystals. r²SCAN (or PBEsol, for three with moments) was off by a factor of 1.32 on average, where our limit for passing is 1.35, against the measured residual resistivities of 21 crystals with 2 to 26% of vacancies or solutes. It gave 0.6 to 1.3 times the measured value, but 3.5 times for one nitride whose perfect crystal is unstable. It put in the right order all ten pairs that differ only in amount, and whose measured values differ by over 20%. None had interstitials or exchanged atoms, and none was of NiAl, TiN, Ru, Mo, Rh or Ir.", "results": {"r²SCAN": {"the residual resistivity, in µΩ·cm": 6.5, "the same from each cell alone, µΩ·cm": [6.0, 6.6, 6.8], "the same from η of 0.2 to 0.6 eV, µΩ·cm": 7.0, "the same for the perfect crystal, which should give zero, µΩ·cm": 0.0, "states at the Fermi level, per eV and atom": 0.27, "the perfect crystal's states there": 0.29}, "PBEsol": {"the residual resistivity, in µΩ·cm": 6.2, "the same from each cell alone, µΩ·cm": [5.6, 6.4, 6.5], "the same from η of 0.2 to 0.6 eV, µΩ·cm": 6.6, "the same for the perfect crystal, which should give zero, µΩ·cm": 0.0, "states at the Fermi level, per eV and atom": 0.29, "the perfect crystal's states there": 0.31}, "LDA": {"the residual resistivity, in µΩ·cm": 6.0, "the same from each cell alone, µΩ·cm": [5.4, 6.2, 6.4], "the same from η of 0.2 to 0.6 eV, µΩ·cm": 6.5, "the same for the perfect crystal, which should give zero, µΩ·cm": 0.0, "states at the Fermi level, per eV and atom": 0.29, "the perfect crystal's states there": 0.31}}, "the methods' range, as % of their mean": 8, "the resistivity over the number of defects for each 100 of all the sites, µΩ·cm": {"r²SCAN": 0.54, "PBEsol": 0.52, "LDA": 0.5}, "each element's rough share of the states at the Fermi level within the atoms' spheres, in r²SCAN, %": {"Cu": 97, "Mg": 3}, "the relaxed cells, in PBEsol": {"density, g/cm³": 8.13, "the perfect crystal's density, g/cm³": 9.37, "swelling over the perfect crystal with as many sites, % by volume (unsure by 0.5 points or more)": 6.6, "the largest principal strain of any cell against the perfect crystal, at equal volumes, % (unsure by up to 2 points)": 0.4, "rms move of the atoms from their sites, Å": 0.1, "shortest and typical distance from an atom of the first element to the nearest of the second, Å": {"Mg–Mg": [2.64, 2.78], "Mg–Cu": [2.48, 2.54], "Cu–Cu": [2.42, 2.48]}}, "the first cell": {"vectors, Å": [[3.629, -9.055, 9.088], [3.639, -7.247, -10.913], [12.767, 5.455, -0.004]], "atoms, Å": [["Mg", 14.54, -12.74, -1.92], ["Mg", 18.29, -9.02, -1.79], ["Mg", 14.57, -10.71, -0.02], ["Mg", 7.35, -5.5, -9.07], ["Mg", 5.45, -9.13, -7.43], ["Mg", 10.94, -3.67, -7.2], ["Mg", 5.47, -10.94, -5.41], ["Mg", 14.5, -5.44, -1.79], ["Mg", 9.08, -12.58, 0.02], ["Mg", 5.42, -7.35, -5.46], ["Mg", 7.31, -9.04, -1.83], ["Mg", 12.78, -9.02, 3.65], ["Mg", 5.43, -5.43, -3.65], ["Mg", 9.21, -3.75, -1.88], ["Mg", 16.43, -3.53, 5.41], ["Mg", 18.17, -7.2, 3.59], ["Mg", 5.36, -3.62, -1.69], ["Mg", 7.23, -1.71, -1.92], ["Mg", 9.26, 0.16, -1.94], ["Mg", 3.58, -7.27, -0.01], ["Mg", 9.22, -1.76, 0.15], ["Mg", 8.91, -7.31, 5.46], ["Mg", 10.89, -5.41, 5.46], ["Mg", 12.87, -3.5, 5.47], ["Mg", 10.93, 3.64, -0.01], ["Cu", 16.34, -3.63, -9.11], ["Cu", 16.32, -5.49, -7.28], ["Cu", 16.33, -7.28, -5.47], ["Cu", 14.49, -10.74, -3.62], ["Cu", 16.37, -8.94, -3.63], ["Cu", 18.23, -7.22, -3.61], ["Cu", 16.37, -10.79, -1.94], ["Cu", 10.88, -5.46, -9.07], ["Cu", 12.78, -3.67, -9.05], ["Cu", 14.52, -1.81, -9.07], ["Cu", 9.1, -9.09, -7.29], ["Cu", 10.93, -7.25, -7.27], ["Cu", 12.8, -5.47, -7.24], ["Cu", 14.58, -3.65, -7.29], ["Cu", 9.12, -10.85, -5.49], ["Cu", 10.92, -9.04, -5.51], ["Cu", 12.73, -7.27, -5.49], ["Cu", 14.56, -5.48, -5.44], ["Cu", 16.27, -3.66, -5.45], ["Cu", 9.15, -12.63, -3.63], ["Cu", 10.91, -10.8, -3.68], ["Cu", 12.69, -9.02, -3.67], ["Cu", 14.52, -7.27, -3.69], ["Cu", 16.35, -5.47, -3.64], ["Cu", 9.03, -14.45, -1.82], ["Cu", 10.96, -12.63, -1.85], ["Cu", 12.66, -10.76, -1.85], ["Cu", 14.56, -8.95, -1.86], ["Cu", 16.39, -7.21, -1.78], ["Cu", 16.43, -8.96, 0.01], ["Cu", 18.26, -7.15, 0.04], ["Cu", 5.42, -7.22, -9.09], ["Cu", 9.06, -3.59, -9.09], ["Cu", 7.35, -7.32, -7.25], ["Cu", 9.13, -5.48, -7.21], ["Cu", 12.84, -1.79, -7.25], ["Cu", 14.57, 0.03, -7.35], ["Cu", 7.37, -9.09, -5.4], ["Cu", 9.13, -7.28, -5.48], ["Cu", 10.95, -5.51, -5.43], ["Cu", 12.86, -3.64, -5.46], ["Cu", 14.59, -1.79, -5.47], ["Cu", 7.36, -10.9, -3.65], ["Cu", 9.19, -9.04, -3.68], ["Cu", 10.93, -7.27, -3.65], ["Cu", 12.73, -5.48, -3.69], ["Cu", 14.54, -3.63, -3.64], ["Cu", 7.3, -12.56, -1.83], ["Cu", 9.2, -10.82, -1.85], ["Cu", 10.89, -9.01, -1.8], ["Cu", 12.7, -7.31, -1.81], ["Cu", 16.41, -3.64, -1.84], ["Cu", 7.3, -14.5, 0.06], ["Cu", 10.98, -10.81, 0.02], ["Cu", 12.68, -8.97, 0.05], ["Cu", 14.55, -7.28, 0.03], ["Cu", 16.41, -5.37, 0.02], ["Cu", 12.68, -10.85, 1.85], ["Cu", 14.63, -9.0, 1.86], ["Cu", 16.37, -7.19, 1.74], ["Cu", 3.54, -7.26, -7.32], ["Cu", 5.44, -5.46, -7.21], ["Cu", 7.33, -3.59, -7.18], ["Cu", 7.33, -5.44, -5.52], ["Cu", 9.11, -3.61, -5.39], ["Cu", 11.02, -1.81, -5.46], ["Cu", 12.79, -0.01, -5.5], ["Cu", 5.39, -9.08, -3.6], ["Cu", 7.38, -7.24, -3.67], ["Cu", 9.13, -5.49, -3.72], ["Cu", 11.03, -3.65, -3.74], ["Cu", 12.79, -1.82, -3.68], ["Cu", 14.56, -0.02, -3.63], ["Cu", 5.41, -10.91, -1.83], ["Cu", 9.18, -7.17, -1.8], ["Cu", 11.05, -5.5, -1.82], ["Cu", 12.67, -3.61, -1.82], ["Cu", 14.47, -1.87, -1.83], ["Cu", 7.25, -10.82, 0.04], ["Cu", 9.14, -9.05, 0.03], ["Cu", 10.9, -7.22, 0.05], ["Cu", 12.7, -5.46, 0.07], ["Cu", 14.48, -3.62, 0.05], ["Cu", 7.26, -12.66, 1.83], ["Cu", 9.12, -10.81, 1.85], ["Cu", 10.89, -9.03, 1.82], ["Cu", 12.77, -7.2, 1.81], ["Cu", 14.58, -5.41, 1.77], ["Cu", 16.39, -3.61, 1.84], ["Cu", 14.68, -7.18, 3.61], ["Cu", 16.37, -5.37, 3.57], ["Cu", 3.56, -5.47, -5.49], ["Cu", 5.4, -3.6, -5.5], ["Cu", 7.24, -1.81, -5.4], ["Cu", 3.53, -7.3, -3.57], ["Cu", 7.28, -3.63, -3.72], ["Cu", 9.23, -1.84, -3.68], ["Cu", 11.12, 0.03, -3.69], ["Cu", 12.8, 1.85, -3.62], ["Cu", 5.44, -7.23, -1.83], ["Cu", 7.31, -5.51, -1.78], ["Cu", 11.03, -1.78, -1.87], ["Cu", 12.79, 0.01, -1.82], ["Cu", 5.44, -9.06, 0.01], ["Cu", 7.29, -7.22, 0.04], ["Cu", 9.14, -5.45, 0.08], ["Cu", 11.01, -3.66, 0.07], ["Cu", 12.72, -1.8, 0.02], ["Cu", 14.5, 0.0, 0.0], ["Cu", 5.45, -10.8, 1.79], ["Cu", 7.29, -9.03, 1.76], ["Cu", 9.09, -7.23, 1.83], ["Cu", 10.92, -5.42, 1.87], ["Cu", 12.75, -3.6, 1.86], ["Cu", 14.52, -1.77, 1.84], ["Cu", 7.26, -10.82, 3.57], ["Cu", 9.06, -9.05, 3.57], ["Cu", 10.89, -7.2, 3.55], ["Cu", 12.82, -5.42, 3.56], ["Cu", 14.59, -3.56, 3.55], ["Cu", 12.81, -7.13, 5.36], ["Cu", 14.64, -5.44, 5.44], ["Cu", 3.58, -3.58, -3.65], ["Cu", 5.35, -1.78, -3.71], ["Cu", 10.85, -8.99, 5.34], ["Cu", 3.49, -5.45, -1.82], ["Cu", 11.09, 1.86, -1.86], ["Cu", 12.87, 3.65, -1.81], ["Cu", 5.47, -5.48, 0.04], ["Cu", 7.31, -3.66, 0.07], ["Cu", 11.06, 0.08, 0.03], ["Cu", 12.82, 1.82, 0.01], ["Cu", 5.47, -7.26, 1.81], ["Cu", 7.27, -5.43, 1.81], ["Cu", 9.12, -3.66, 1.85], ["Cu", 11.02, -1.77, 1.89], ["Cu", 12.76, 0.02, 1.84], ["Cu", 5.49, -9.05, 3.56], ["Cu", 7.24, -7.25, 3.54], ["Cu", 9.02, -5.4, 3.59], ["Cu", 10.92, -3.57, 3.59], ["Cu", 12.78, -1.73, 3.63], ["Cu", 14.61, 0.03, 3.59], ["Cu", 5.44, -10.87, 5.46], ["Cu", 7.15, -9.13, 5.44], ["Cu", 14.64, -1.61, 5.46], ["Cu", 10.86, -7.35, 7.24], ["Cu", 12.81, -5.51, 7.23], ["Cu", 14.66, -3.56, 7.28], ["Cu", 1.81, -3.62, -1.81], ["Cu", 3.55, -1.8, -1.79], ["Cu", 5.32, -0.04, -1.78], ["Cu", 3.54, -3.66, 0.07], ["Cu", 5.46, -1.77, 0.07], ["Cu", 7.25, 0.05, 0.05], ["Cu", 9.13, 1.73, 0.08], ["Cu", 3.64, -5.41, 1.82], ["Cu", 5.46, -3.63, 1.77], ["Cu", 7.26, -1.82, 1.85], ["Cu", 9.1, 0.06, 1.9], ["Cu", 10.94, 1.77, 1.86], ["Cu", 3.66, -7.19, 3.55], ["Cu", 5.5, -5.43, 3.58], ["Cu", 7.26, -3.6, 3.6], ["Cu", 9.09, -1.81, 3.58], ["Cu", 10.91, -0.03, 3.65], ["Cu", 5.58, -7.19, 5.42], ["Cu", 7.24, -5.34, 5.42], ["Cu", 9.06, -3.57, 5.41], ["Cu", 10.86, -1.8, 5.41], ["Cu", 5.47, -9.03, 7.32], ["Cu", 7.18, -7.23, 7.36], ["Cu", 8.97, -5.36, 7.26], ["Cu", 1.81, -1.84, 0.08], ["Cu", 3.6, -0.06, 0.02], ["Cu", 5.42, 1.76, -0.08], ["Cu", 1.79, -3.71, 1.8], ["Cu", 3.69, -1.81, 1.78], ["Cu", 5.52, -0.04, 1.85], ["Cu", 3.73, -3.66, 3.6], ["Cu", 3.77, -5.46, 5.42], ["Cu", 3.72, -7.15, 7.26], ["Cu", 0.08, 0.0, 0.01]]}, "run_times": ["relaxations with the learned potential PET-MAD, and not DFT, 4 runs (208 atoms): 35 to 42 s each on 4 vCPUs (AMD EPYC).", "PBEsol relaxation, in VASP, 4 runs (208 atoms): 903 to 2,316 s each on 32 vCPUs (AMD EPYC, Intel Xeon).", "r²SCAN single point with optical matrix elements, in VASP, 6 runs (208 atoms): 2,275 to 4,808 s each on 32 vCPUs (AMD EPYC, Intel Xeon).", "PBEsol single point with optical matrix elements, in VASP, 6 runs (208 atoms): 2,152 to 3,401 s each on 32 vCPUs (AMD EPYC, Intel Xeon).", "LDA single point with optical matrix elements, in VASP, 6 runs (208 atoms): 2,284 to 3,128 s each on 32 vCPUs (AMD EPYC, Intel Xeon)."]}